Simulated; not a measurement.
{"formula": "C10H14N2O4S", "space_group": "P-1", "property": "band gap", "method": {"name": "HSE06, without phonons or spin–orbit coupling, but for the values that name the coupling", "program": "dft", "known_error": "In our tests on crystals of molecules or rare-gas atoms, HSE06's gap was 2 to 4.6 eV narrower than our G₀W₀'s and 3.8 narrower than one measured band gap, though 0.3 above one edge of absorption."}, "notes": ["HSE06's band edges were sought on its k-mesh, at points where the ground state's bands lie at or near their edges, and where its own levels pointed to a narrower gap. So a place that symmetry doesn't fix is usually taken from those bands, and is only rough.", "Coordinates of k are in the reciprocal axes of the conventional cell."], "structure": {"cell": {"a": 6.759, "b": 9.152, "c": 10.429, "alpha": 71.15, "beta": 77.8, "gamma": 78.07}, "sites": [["C", "2i", 0.0134, 0.3495, 0.294], ["C", "2i", 0.0145, 0.6659, 0.3111], ["C", "2i", 0.1663, 0.8669, 0.6546], ["C", "2i", 0.2057, 0.5532, 0.2832], ["C", "2i", 0.2198, 0.193, 0.0157], ["C", "2i", 0.2932, 0.5888, 0.132], ["C", "2i", 0.3515, 0.0506, 0.6254], ["C", "2i", 0.3646, 0.5503, 0.3675], ["C", "2i", 0.4358, 0.9392, 0.7308], ["C", "2i", 0.4057, 0.0517, 0.1983], ["H", "2i", 0.045, 0.3628, 0.5794], ["H", "2i", 0.0636, 0.1345, 0.4475], ["H", "2i", 0.1049, 0.334, 0.7446], ["H", "2i", 0.0568, 0.7826, 0.2786], ["H", "2i", 0.085, 0.1416, 0.0753], ["H", "2i", 0.1836, 0.5829, 0.0716], ["H", "2i", 0.1784, 0.3157, 0.9626], ["H", "2i", 0.2972, 0.1286, 0.9429], ["H", "2i", 0.3021, 0.5196, 0.4766], ["H", "2i", 0.332, 0.7069, 0.0971], ["H", "2i", 0.4327, 0.5084, 0.115], ["H", "2i", 0.397, 0.1649, 0.5758], ["H", "2i", 0.4087, 0.6663, 0.3365], ["H", "2i", 0.5, 0.4662, 0.3506], ["O", "2i", 0.0828, 0.5712, 0.7978], ["O", "2i", 0.1593, 0.389, 0.3378], ["O", "2i", 0.3273, 0.9366, 0.2181], ["O", "2i", 0.3586, 0.1892, 0.1043], ["N", "2i", 0.0208, 0.8001, 0.631], ["N", "2i", 0.2003, 0.0101, 0.5821], ["S", "2i", 0.3194, 0.7734, 0.7793]], "relaxed_in": "r²SCAN+rVV10", "starting_structure": "a measured one from the Crystallography Open Database"}, "values": {"band_gap_eV": 4.12, "gap_type": "indirect, but nearly direct", "valence_top_at": "near k = (−0.23, 0.33, 0.39)", "conduction_bottom_at": "zone-boundary point k = (0, 0.5, 0)", "least_direct_gap_eV": 4.14, "least_direct_gap_at": "zone-boundary point k = (0, 0.5, 0)", "band_gap_with_spin_orbit_eV": 4.12}, "ground_state": {"method": "r²SCAN+rVV10", "program": "dft", "energy_above_hull_meV_per_atom": 182, "band_gap_eV": 3.33, "magnetic_order": "none"}, "notes_on_the_results": {"notes": ["Spin–orbit coupling doesn't change the gap in r²SCAN on this structure, and so is taken not to change HSE06's.", "The remaining notes are on the crystal's structure and ground state.", "Its volume ends 8% smaller than in the measured structure from which it began. The calculation leaves out thermal and zero-point expansion."]}, "run_times": {"this_property": ["HSE06 single point with band energies (62 atoms, 12 k-points, bands at 7 k-points): 51 s on 16 vCPUs (Intel Xeon).", "r²SCAN single point, 2 runs (62 atoms): 8 s (18 k-points) and 15 s (72 k-points) on 16 vCPUs.", "r²SCAN single point with band energies, 2 runs (62 atoms, 18 k-points): 8 s (bands at 22 k-points) and 35 s (bands at 78 k-points) on 16 vCPUs.", "r²SCAN+SOC single point with band energies (62 atoms, 18 k-points, with a search for the band edges over many further k-points): 22 s on 16 vCPUs (AMD EPYC).", "Together these used 37 vCPU-minutes.", "Of these, the runs added for a study of the band edges with spin–orbit coupling (methods run: r²SCAN, r²SCAN+SOC) used 23 vCPU-minutes.", "A calculation may also rest on runs that weren't added for it."]}}